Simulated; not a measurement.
{"formula": "Tl2FeHfO6", "space_group": "R3", "property": "plasma frequency and Fermi velocity", "method": {"name": "r²SCAN+U (U = 2.5 eV on Fe)", "program": "The DFT code and BoltzTraP2 26.3.1", "known_error": "In our tests on 28 metals, its plasma frequencies missed the measured ones by 13% in the median and were mostly too high, most of all in the magnets Fe and FeSn, at 1.7 and 2.6 times the measured."}, "notes": ["BoltzTraP2 interpolated the bands from 454 irreducible k-points. The sums over the Fermi surface are at 300 K, without spin–orbit coupling. The plasma frequency is Drude's, unscreened. All electrons are taken to have one mean free path λ, which isn't calculated. Correlations that make electrons heavier are left out.", "These figures depend on the U, and this method can leave a real Mott insulator metallic.", "These are the figures of the magnetic order that is given, and can change much with that order.", "The remaining notes are on the crystal's structure and ground state.", "r²SCAN+U can choose the wrong magnetic order, or give one to a crystal that really has none."], "caution": "Some of these results are doubtful; see the notes after them.", "structure": {"cell": {"a": 5.564, "c": 14.252}, "sites": [["Tl", "3a", 0, 0, 0], ["Tl", "3a", 0, 0, 0.4812], ["Fe", "3a", 0, 0, 0.7239], ["Hf", "3a", 0, 0, 0.2247], ["O", "9b", 0.0571, 0.3418, 0.3002], ["O", "9b", 0.0894, 0.7488, 0.7954]], "relaxed_in": "r²SCAN+U (U = 2.5 eV on Fe)", "starting_structure": "a calculated one from the Alexandria database"}, "values": {"plasma_frequency_eV": 0.81, "rms_fermi_velocity_1e5_m_per_s": 1.55, "resistivity_times_mean_free_path_1e-16_ohm_m2": 169, "lowest_plasma_frequency_eV": 0.74, "highest_plasma_frequency_eV": 0.94, "resistivity_times_mean_free_path_along_best_axis_1e-16_ohm_m2": 158, "resistivity_times_mean_free_path_along_worst_axis_1e-16_ohm_m2": 195}, "ground_state": {"method": "r²SCAN+U", "program": "dft", "energy_above_hull_meV_per_atom": 141, "magnetic_order": "antiferromagnetic"}, "notes_on_the_results": {"notes": ["The plasma frequency is 0.74 eV in the ab plane and 0.94 along c, with a root mean square of 0.81. On their own k-mesh, these sums have 0.13 states per eV and atom at the Fermi level.", "The resistivity times λ is 158 × 10⁻¹⁶ Ω m² in the ab plane and 195 along c, with a harmonic mean of 169.", "In this method it has few carriers, whose number rests on a slight overlap of the bands, so these figures are only rough.", "The remaining notes are on the crystal's structure and ground state.", "The crystal comes out as a metal with its U, which suits insulators: a U favours moments, and an order of charges or orbitals that would open a gap can be missed."]}, "run_times": {"this_property": ["r²SCAN+U single point with band energies, 5 runs (20 atoms, 392 k-points, spin-polarised): from 62 s (bands at 58 k-points) to 4.5 min (bands at 454 k-points) on 16 vCPUs (Intel Xeon), summing to 13 min.", "BoltzTraP2, band interpolation and Boltzmann transport, 3 runs (20 atoms, 4 bands): from 2 s (58 irreducible k-points) to 3 s (454 irreducible k-points) on 4 vCPUs (AMD EPYC), summing to 7 s.", "Together these used 3.5 vCPU-hours."]}}